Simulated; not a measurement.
{"formula": "BaLaAlSe4", "space_group": "P2_1/m", "property": "lattice thermal conductivity", "of": {"temperature_K": 300}, "method": {"name": "harmonic phonons by finite displacements in r²SCAN+rVV10", "program": "Our DFT code for the forces and phonopy 4.13 for the interpolation, with our own scripts for the force constants and sums", "known_error": "In our tests of r²SCAN, 11 of 136 crystals with a measured structure had an imaginary mode, and in 7 crystals whose lowest mode was at 20i to 73i cm⁻¹, VASP's lay within 9 cm⁻¹ of it."}, "notes": ["The remaining notes are on the crystal's structure and ground state.", "The gap in r²SCAN+rVV10 is typically 20 to 30% too narrow, by our tests."], "caution": "Some of these results are doubtful; see the notes after them.", "structure": {"cell": {"a": 6.908, "b": 6.964, "c": 8.811, "beta": 107.99}, "sites": [["Ba", "2e", 0.241, 0.25, 0.4353], ["La", "2e", 0.2715, 0.25, 0.9454], ["Al", "2e", 0.7236, 0.25, 0.8129], ["Se", "2e", 0.9174, 0.25, 0.6347], ["Se", "2e", 0.9217, 0.25, 0.0836], ["Se", "4f", 0.4904, 0.5088, 0.764]], "relaxed_in": "r²SCAN+rVV10", "starting_structure": "a calculated one from the Alexandria database"}, "values": {"conductivity_W_per_m_K": null}, "ground_state": {"method": "r²SCAN+rVV10", "program": "our DFT code", "energy_above_hull_meV_per_atom": 8, "magnetic_order": "none"}, "notes_on_the_results": {"notes": ["No conductivity was calculated, since the Boltzmann equation needs every phonon to be real.", "There are imaginary modes at 4 of the 8 wavevectors that were calculated. The lowest calculated mode is 41i cm⁻¹ at Γ. It has 78% of its kinetic energy on Se and 20% on La, and moves the atoms mostly along b. Se moves furthest. So the crystal would distort at 0 K, unless zero-point motion prevents it. Heat can make such a structure stable, which harmonic phonons can't show."]}, "run_times": {"this_property": ["Our DFT code, r²SCAN+rVV10 single point, 110 runs: from 13 s (14 atoms, 96 k-points) to 65 s (28 atoms, 48 k-points) on 16 vCPUs (AMD EPYC), summing to 72 min.", "Our DFT code, r²SCAN DFPT permittivity and Born charges with their ground state (14 atoms, 36 k-points, further k-points of its own for the field's response): 77 s on 16 vCPUs (AMD EPYC).", "phonopy, phonon spectrum and thermal properties from given force constants (14 atoms): 3 s on 4 vCPUs (AMD EPYC).", "phonopy, phonon density of states from given force constants (14 atoms): 2 s on 4 vCPUs (AMD EPYC).", "Together these used 19 vCPU-hours."]}}